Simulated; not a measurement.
{"formula": "NbFeRuAl", "space_group": "F-43m", "property": "Bader charges", "method": {"name": "r²SCAN, with Bader's analysis of the density", "program": "our DFT code", "known_error": "In our tests on over 100 crystals, our DFT code's and VASP's mean charges of an element differed by 0.01 e in the median, and by about 0.3 e at most, in perchlorates, where our DFT code's match a calculation with all the electrons."}, "notes": ["A Bader charge is not an oxidation state: in a salt it's usually smaller, and in an alloy it also counts how the atoms share the space.", "Our own script averages the atoms' charges, and gives any maximum of the density on a bond between two like atoms of a non-metal or metalloid to those atoms.", "The remaining notes are on the crystal's structure and ground state.", "r²SCAN puts the magnetic metals Cr, Fe and Co too low in energy beside many of their compounds, so one that has been made can seem unstable, most of all where that element is among its competing phases.", "In an intermetallic compound, boride, carbide or silicide of a transition metal, the gap in r²SCAN can be too wide as well as too narrow."], "values": {"mean_charges_e": {"Nb": 1.2, "Fe": -0.85, "Ru": -2.1, "Al": 1.75}, "mean_basin_volumes_Å3": {"Nb": 12.6, "Fe": 14.7, "Ru": 21.4, "Al": 6.3}}, "structure": {"cell": {"a": 6.032}, "sites": [["Nb", "4a", 0, 0, 0], ["Fe", "4c", 0.25, 0.25, 0.25], ["Ru", "4d", 0.75, 0.75, 0.75], ["Al", "4b", 0.5, 0.5, 0.5]], "relaxed_in": "r²SCAN", "starting_structure": "a calculated one from the Open Quantum Materials Database"}, "ground_state": {"method": "r²SCAN", "program": "our DFT code", "energy_above_hull_meV_per_atom": 36, "magnetic_order": "none"}, "run_times": {"this_property": ["Our DFT code, r²SCAN single point with Bader charges (4 atoms, 9×9×9 k-mesh): 8 s on 4 vCPUs (AMD EPYC)."]}}